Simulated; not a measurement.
{"formula": "ZrTi2Ta", "space_group": "P4/mmm", "property": "relaxed structure and formation energy", "method": {"name": "r²SCAN", "program": "dft", "known_error": "On alloys and other crystals with few anions or none in our tests, it missed measured formation enthalpies by 0.05 eV per atom and volumes by 1.5% on average. Its competing phases and elements may have used any of our builds. Put on one zero, their energies agreed within 0.13 meV per atom in nine of ten, but about one magnetic run in fifty ended in another state."}, "notes": ["A learned potential took the relaxation's first steps, and DFT finished it. No distortion of lower symmetry was looked for, except any that an order of spins or orbitals brings, so the crystal may be unstable against one.", "The values with spin–orbit coupling rest on a further run, with no atom moved and the spins started along c. All the others leave it out.", "The hull is built from a list of measured and predicted phases of these elements, in the same method. Most of those were relaxed by a learned potential and then loosely by DFT, which in a few left the potential's cell as it was.", "In our tests the cohesive energies of 22 transition metals missed by 0.4 eV per atom on average, and a compound carries its elements' errors in proportion.", "The states at the Fermi level are averaged over about 0.1 eV.", "The formation energy is relative to ω-Zr (lower in r²SCAN than its usual form), ω-Ti (lower in r²SCAN than its usual form) and bcc Ta.", "Our list of phases has no other structure of this formula, so none was compared.", "r²SCAN can give a metal moments that are too large, or that the real one lacks, and can choose the wrong order."], "structure": {"cell": {"a": 3.375, "c": 6.761}, "sites": [["Zr", "1a", 0, 0, 0], ["Ti", "2h", 0.5, 0.5, 0.277], ["Ta", "1b", 0, 0, 0.5]], "relaxed_in": "r²SCAN", "before_relaxation": {"source": "a calculated one from the Alexandria database", "space_group": "P4/mmm", "cell": {"a": 3.407, "c": 6.533}, "sites": [["Zr", "1a", 0, 0, 0], ["Ti", "2h", 0.5, 0.5, 0.284], ["Ta", "1b", 0, 0, 0.5]]}}, "values": {"formation_energy_eV_per_atom": 0.055, "energy_above_hull_meV_per_atom": 57, "cohesive_energy_eV_per_atom": 5.7, "band_gap_eV": 0.0, "states_at_fermi_level_per_eV_per_atom": 0.9, "unenhanced_sommerfeld_coefficient_mJ_per_K2_per_mol_of_atoms": 2.12, "density_g_per_cm3": 7.93, "volume_Å3_per_atom": 19.26, "magnetic_order": "antiferromagnetic", "kind_of_order_is_decided_in_this_method": true, "net_moment_μB_per_formula_unit": 0.0, "formation_energy_with_spin_orbit_eV_per_atom": 0.052, "band_gap_with_spin_orbit_eV": 0.0, "states_at_fermi_level_with_spin_orbit_per_eV_per_atom": 0.94, "dimensions_of_bonding": 3, "is_polar": false, "nearest_neighbours_Å": {"Ti–Ta": 2.82, "Zr–Ti": 3.03}, "neighbours": {"Zr": "8 Ti at 3.03 Å, 4 Zr at 3.38 Å and 2 Ta at 3.38 Å", "Ti": "4 Ta at 2.82 Å, 5 Ti (1 at 3.02 and 4 at 3.38 Å) and 4 Zr at 3.03 Å", "Ta": "8 Ti at 2.82 Å, 4 Ta at 3.38 Å and 2 Zr at 3.38 Å"}, "lowest_mixture_of_other_formulas": [{"formula": "Ti", "share_of_atoms": 0.5}, {"formula": "Ta", "space_group": "P-42_1m", "share_of_atoms": 0.25, "formation_energy_eV_per_atom": -0.01, "lies_below_the_elements_reference": true, "structure_is_from": "the Materials Project"}, {"formula": "Zr", "share_of_atoms": 0.25}], "energy_above_that_mixture_meV_per_atom": 57}, "run_times": {"relaxation_and_ground_state": ["The learned potential PET-MAD, first guess at the structure, which DFT may not use (4 atoms): 16 s on 4 vCPUs (AMD EPYC).", "r²SCAN single point, 21 runs: from 6 s (4 atoms, 576 k-points, light settings) to 25 s (8 atoms, 576 k-points, spin-polarised) on 4 vCPUs (AMD EPYC), summing to 4.9 min.", "r²SCAN relaxation, 2 runs (4 atoms, 486 k-points, 7 steps): 11 to 15 s each on 4 vCPUs (AMD EPYC).", "r²SCAN relaxation, 2 runs: 10 s (4 atoms, 2,744 k-points, 5 steps) and 16 s (8 atoms, 256 k-points, spin-polarised, 7 steps) on 16 vCPUs (AMD EPYC).", "r²SCAN single point with band energies (8 atoms, 576 k-points, bands at 157 k-points, spin-polarised): 18 s on 16 vCPUs (AMD EPYC).", "r²SCAN single point with density of states (8 atoms, 108 k-points, 864-point k-mesh for the density of states, spin-polarised): 26 s on 4 vCPUs (AMD EPYC).", "r²SCAN+SOC single point with density of states (8 atoms, 108 k-points, 864-point k-mesh for the density of states): 28 s on 16 vCPUs (AMD EPYC).", "Together these used 43 vCPU-minutes."]}}